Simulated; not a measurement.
{"formula": "Na2AgCuBr6", "space_group": "P1", "property": "band gap", "method": {"name": "HSE06, without phonons or spin–orbit coupling", "program": "dft", "known_error": "We have no test on such magnets, and in our tests on 44 magnetic insulators of 3d metals HSE06 missed the measured gap by 0.7 eV on average."}, "notes": ["Whether the gap is direct is judged in the zone of the magnetic cell, which is twice as large as the crystal's primitive cell and folds its bands.", "HSE06 can hold up moments and open a false gap in a compound of more than divalent copper that is really a metal.", "The remaining notes are on the crystal's structure and ground state.", "r²SCAN binds monovalent Cu in halides too weakly against divalent Cu and the metal, by 0.3 to 0.5 eV for each Cu atom in our tests against measurement. So it makes the real CuCl, CuBr and CuI unstable, and halides with less Cu too stable.", "Without a U, r²SCAN+rVV10 can turn an insulating oxide or halide with moments into a metal.", "r²SCAN+rVV10 can give a metal moments that are too large, or that the real one lacks, and can choose the wrong order."], "structure": {"cell": {"a": 6.916, "b": 7.026, "c": 7.195, "alpha": 88.69, "beta": 61.21, "gamma": 62.53}, "sites": [["Na", "1a", 0, 0, 0], ["Na", "1a", 0.0148, 0.4952, 0.5083], ["Ag", "1a", 0.4098, 0.7989, 0.401], ["Cu", "1a", 0.4081, 0.3023, 0.9052], ["Br", "1a", 0.289, 0.0744, 0.1513], ["Br", "1a", 0.3003, 0.1774, 0.6793], ["Br", "1a", 0.5074, 0.5466, 0.6765], ["Br", "1a", 0.5233, 0.4197, 0.1294], ["Br", "1a", 0.8905, 0.6682, 0.1742], ["Br", "1a", 0.9276, 0.9283, 0.641]], "relaxed_in": "r²SCAN+rVV10", "starting_structure": "a calculated one from the Alexandria database"}, "values": {"band_gap_eV": 0.39, "gap_type": "indirect", "least_direct_gap_eV": 0.56, "sizes_of_the_largest_moments_within_atomic_spheres_μB": {"Cu": 0.52, "Ag": 0.24, "Br": 0.11}}, "ground_state": {"method": "r²SCAN+rVV10", "program": "dft", "energy_above_hull_meV_per_atom": 47, "band_gap_eV": 0.0, "magnetic_order": "antiferromagnetic"}, "run_times": {"this_property": ["HSE06 single point with band energies, 5 runs (20 atoms, 32 k-points, spin-polarised): from 2.5 min (bands at 7 k-points) to 3.4 min (bands at 15 k-points) on 32 vCPUs (Intel Xeon), summing to 15 min.", "PBEsol+U single point (20 atoms, 6 k-points, spin-polarised): 25 s on 4 vCPUs (Intel Xeon).", "HSE06 single point (20 atoms, 32 k-points, spin-polarised): 2.2 min on 32 vCPUs (Intel Xeon).", "Together these used 9.3 vCPU-hours."]}}